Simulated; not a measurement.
{"formula": "CoNb2Se6", "space_group": "C2/m", "property": "orbital make-up of the electronic states", "method": {"name": "r²SCAN+rVV10, with Löwdin's projections of the states", "program": "our DFT code", "known_error": "In our tests on 61 crystals, our DFT code and VASP agreed within 0.05 eV on a centre and 1 point on a share nine times in ten, but another choice of orbitals often changes a share by 10 to 60% of itself, and typically moves a centre by 0.1 eV, or by 0.3 for an early metal's d and 0.7 for a metal's p."}, "notes": ["Our DFT code projects the states on free atoms' orbitals, made orthogonal by Löwdin's method, and our own script averages over energy, so counts and shares are approximate.", "A shell's centre is the mean energy of the middle 80% of its filled states, over all its element's atoms, and its marks are the means around their 10% and 90% points. Its count includes its share of the bonds, so a formally empty shell has one too.", "Energies are from the Fermi level, and states are counted down to −12 eV, or −17 for Nb 4d and Se 4p. A shell may have gaps between its marks, so its centre is a mean and needn't be a level. Weight in a distant band can pull a mark far out, and the centre too.", "Densities of states are of both spins, and are converged to about 5%, except beside narrow peaks and in dips. Those at the Fermi level are averaged over about 0.1 eV, so beside a steep edge they take in its tail.", "The rest of the states lies in shells that aren't named, such as most elements' outer s, or in no orbital, as between the atoms. Most metals' empty p shells aren't projected on, so their neighbours' counts and shares take in part of that weight.", "These states are calculated without spin–orbit coupling, which would split Se 4p.", "The remaining notes are on the crystal's structure and ground state.", "Without a U, r²SCAN+rVV10 can turn an insulating sulfide or selenide with moments into a metal, as r²SCAN did GaV₄S₈ in our tests, though most such metals had no gap in HSE06 either.", "r²SCAN+rVV10 can give a metal moments that are too large, or that the real one lacks, and can choose the wrong order."], "caution": "The crystal's structure or ground state is in some doubt; see the notes after the results.", "structure": {"cell": {"a": 12.656, "b": 3.387, "c": 10.391, "beta": 118.04}, "sites": [["Co", "2a", 0, 0, 0], ["Nb", "4i", 0.3232, 0, 0.7134], ["Se", "4i", 0.0014, 0, 0.2257], ["Se", "4i", 0.2076, 0, 0.1171], ["Se", "4i", 0.3415, 0, 0.4619]], "relaxed_in": "r²SCAN+rVV10", "starting_structure": "a calculated one from the Alexandria database"}, "values": {"filled_shells": {"Co 3d": {"electrons_per_atom": 7.7, "centre_eV": -2.03, "lower_mark_eV": -4.1, "upper_mark_eV": -0.6}, "Nb 4d": {"electrons_per_atom": 4.0, "centre_eV": null, "lower_mark_eV": null, "upper_mark_eV": -0.7}, "Se 4p": {"electrons_per_atom": 4.3, "centre_eV": -3.07, "lower_mark_eV": -5.2, "upper_mark_eV": -1.0}}, "states_at_the_fermi_level_per_eV_per_atom": 0.13, "mean_states_per_eV_per_atom_in_ranges_from_the_fermi_level": {"−1.5 to 0 eV": 0.77, "−0.3 to 0 eV": 0.33, "0 to 0.3 eV": 0.16, "0 to 1.5 eV": 0.34}, "shares_at_the_fermi_level_percent": {"Se 4p": 41, "Nb 4d": 29, "Co 3d": 26, "the rest": 5}, "states_at_the_fermi_level_per_eV_per_atom_of_its_element": {"Co 3d": 0.29, "Nb 4d": 0.16, "Se 4p": 0.078}}, "ground_state": {"method": "r²SCAN+rVV10", "program": "our DFT code", "energy_above_hull_meV_per_atom": 60, "magnetic_order": "antiferromagnetic", "kind_of_order_is_decided_in_this_method": false}, "notes_on_the_results": {"notes": ["Part of Nb 4d lies far down, among the s bands, which pull its lower mark down to −8.8 eV, and can pull its centre too, which comes out at −3.02 eV, so neither is given as a value.", "Within 1.5 eV of the Fermi level the density of states, per eV and atom and averaged over about 0.1 eV, is highest (1.21) at −1.40 eV. Within 1.5 eV of the Fermi level it is lowest (0.13) at the Fermi level.", "The remaining notes are on the crystal's structure and ground state.", "The magnetic order is undecided, since the lowest states are too close to rank with confidence."]}, "run_times": {"this_property": ["Our DFT code, r²SCAN+rVV10 single point with density of states (18 atoms, 363 k-points, 2,400-point k-mesh for the density of states, spin-polarised): 14 min on 16 vCPUs (AMD EPYC)."]}}